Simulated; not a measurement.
{"property": "local vibrational modes of a defect", "host": "bulk 2H-MoS₂", "formula": "MoS2", "defect": "C on a site of S", "symbol": "C_S", "charge": "-1", "space_group_of_the_host": "P6_3/mmc", "series": ["Local modes of an atom on a site of S in bulk 2H-MoS₂", "Local modes of C_S in bulk 2H-MoS₂, by charge", "Local modes of C_S(-1) across hosts"], "method": "Every value is calculated by DFT, and not measured, in the plane-wave PAW program VASP 6.6.1, and is in the meta-GGA r²SCAN unless it's under another method's name. The cell has 72 sites, on the measured lattice (Physical Review B 65, 0921051, 2002), with one mean-value k-point, a cutoff of 500 eV and the PAW files C_GW_new, Mo_sv_GW and S_GW. Its charge has a uniform background, and its forces no correction for that. Each run began with a rough one in PBEsol, from neutral atoms, whose mismatch in charge can set off a BRMIX warning there. The form and spin that it starts from were the lowest at this charge in HSE06, in a search of many sites, shapes and spins in our DFT code, on an earlier build, in which this charge is stable for some Fermi levels. That leaves out states whose carrier spreads into the host's bands. Such a search misses a lower form in about 4% of cases. r²SCAN relaxed that start, and moved the light atom (C#1) by ±0.02 Å along three axes. The other force constants began as the perfect supercell's in r²SCAN, with guessed springs for new bonds. Those that a local mode needs were then calculated, by further moves along it, until at least 95% of it lay along calculated moves. That analysis is by our own code. To compare methods, the screened hybrid HSE06 and the GGAs PBEsol and RPBE were each set to relax the defect in that cell, and to move it there along the highest of those modes, up to three (only the highest of a degenerate set), allowing for a small change in their shape. All keep that one lattice. Each method's own would change its values. There is no dispersion term, spin–orbit coupling, temperature or zero-point expansion of the lattice.", "lab_check": "For modes of heavier atoms, r²SCAN passed a check against 45 measured lines in semiconductors, with none in an oxide. It found no mode for one. Its harmonic values of the rest were 2.0% off on average and 9% at worst, and its changes between defects in one host were 8% off, with the right sign in 269 of the 270 that were over 3%. HSE06 was about 2% off, and PBEsol and RPBE 3 to 4% too low. Over both H and heavier atoms, 45 isotope shifts were 4.6% off. Most of the measured lines were read in abstracts, reviews and tables, and no mode in a gap of the host's bands was among them.", "known_error": "In 95 defects in oxides, nitrides and other crystals with wide gaps, a cell of about twice this size changed local modes by 0.5% on average and 2.6% at most, but for one that relaxed otherwise. A 2×2×2 k-mesh changed those of about 120 defects by 0.2% on average and 3% at most. Harder PAW files at 950 eV changed 115 defects' modes by 0.5% on average and 7% at most. Moving every atom changed three defects' by at most 0.2%. A mode near a band's edge can count as local in one cell and not in another, and one can be missed if it's weakly localised, above all in a gap, or if it lies mostly on a displaced neighbour. Under 1,000 cm⁻¹ HSE06's values, which come from its forces, are now and then rough. ", "definitions": "A local mode here lies outside the perfect crystal's phonon bands (over 1% above their top, or in a gap and 2.5% clear of them), and has at least 30% of its kinetic energy on the light atoms and their neighbours. The defect's other atoms may have modes of their own, which are given apart, and only where they were calculated and lie over 2% above the bands. The point group is that of the atoms within about 3 Å of the defect, to 0.05 Å. Modes that it makes degenerate are given as one, at their mean, since the cell's shape and its k-points can split them, and can lower the point group too. Wavenumbers are harmonic unless they're called anharmonic, and are for each element's commonest isotope. Whether a mode shows in infrared absorption or Raman scattering isn't calculated. A light atom's force constants and own wavenumbers are with every other atom held, along its three principal axes, and aren't lines of a spectrum. Its quartiles are those of the wavenumbers among which its kinetic energy along that axis is shared once all atoms move. Inside the host's bands these are rough, since they rest mostly on the perfect crystal's force constants, and are no sharp lines. A small v is a vacancy.", "structure_in_r²SCAN": {"shape": "One C lies 0.55 Å from a 3-fold site of S, with 3 Mo at 2.04 Å.", "point_group": "C3v", "atoms_Å": {"C#1": "0.000 0.000 0.000", "Mo#2": "-1.533 -0.885 -1.018", "Mo#3": "0.001 1.770 -1.022", "Mo#4": "1.534 -0.885 -1.019"}, "largest_force_left_eV/Å": 0.01}, "electrons_in_r²SCAN": {"net_spin_μB": 1, "moments_in_the_atoms'_spheres_μB": {"C#1": 0.32}, "least_gap_within_one_spin_at_the_k_point_eV": 0.93, "energies_of_other_net_spins_above_it_unrelaxed_eV": {"3 μB": 1.45}}, "top_of_the_host's_phonon_bands_in_r²SCAN": "476 cm⁻¹, from the force constants of a perfect cell of 120 sites. Those lack the long-range field of the longest longitudinal optical waves, which may lie higher, or in a gap. Without that field a gap among the optical bands can also close, and a mode in it then isn't listed.", "local_modes": [{"r²SCAN_wavenumber_cm⁻¹": 590, "degeneracy": 2, "split_in_this_cell_into_cm⁻¹": [594, 587], "lies": "24% above the host's phonon bands", "shares_of_its_kinetic_energy": {"C#1": 0.92, "Mo#2": 0.02, "Mo#4": 0.02}, "isotopes_in_r²SCAN": [{"change": "¹³C in place of ¹²C at C#1", "wavenumber_cm⁻¹": 569, "shift_cm⁻¹": -21.0}], "by_method_cm⁻¹": {"r²SCAN": 594, "HSE06": 596, "PBEsol": 591, "RPBE": 583}, "methods'_range_as_%_of_their_mean": 2.1}, {"r²SCAN_wavenumber_cm⁻¹": 587, "degeneracy": "unclear, as this cell splits it from a partner, or mixes it with another mode, or its partner was missed", "lies": "23% above the host's phonon bands", "motion": "It mainly stretches Mo#3–C#1.", "shares_of_its_kinetic_energy": {"C#1": 0.9, "Mo#3": 0.04}, "moves_for_a_longest_of_1": {"C#1": "0.02 -0.67 0.74", "Mo#3": "0.00 0.07 -0.04"}, "changes_of_bonds_with_those_moves": {"C#1–Mo#2": 0.12, "C#1–Mo#3": 1.03}, "direction_of_C#1's_move": "42° from the c axis", "isotopes_in_r²SCAN": [{"change": "¹³C in place of ¹²C at C#1", "wavenumber_cm⁻¹": 566, "shift_cm⁻¹": -21.2}], "by_method_cm⁻¹": {"r²SCAN": 587, "HSE06": 592, "PBEsol": 582, "RPBE": 577}, "methods'_range_as_%_of_their_mean": 2.7}], "light_atoms_in_r²SCAN": [{"atom": "C#1", "neighbours_Å": {"Mo#2": 2.042, "Mo#4": 2.043, "Mo#3": 2.043}, "principal_axes": [{"axis": "-1.00 -0.07 -0.01", "force_constant_eV/Å²": 14.6, "own_wavenumber_cm⁻¹": 576, "quartiles_cm⁻¹": [590, 590, 590]}, {"axis": "-0.07 1.00 0.00", "force_constant_eV/Å²": 14.3, "own_wavenumber_cm⁻¹": 570, "quartiles_cm⁻¹": [590, 590, 590]}, {"axis": "-0.01 0.00 1.00", "force_constant_eV/Å²": 13.8, "own_wavenumber_cm⁻¹": 560, "quartiles_cm⁻¹": [590, 590, 590]}]}], "bonds_by_method_Å": {"mean from C#1 to Mo#2, Mo#4 and Mo#3": {"r²SCAN": 2.043, "HSE06": 2.039, "PBEsol": 2.033, "RPBE": 2.045}}, "host_crystal": {"primitive_cell_Å": ["3.1690 0.0000 0.0000", "-1.5845 2.7444 0.0000", "0.0000 0.0000 12.3240"], "supercell_matrices": {"72 sites": [[2, 4, 0], [2, -2, 0], [-1, 0, -1]]}}, "run_times": ["r²SCAN relaxation, force constants and local modes, in VASP, in the small cell (72 atoms): 5,393 s on 16 vCPUs (AMD EPYC).", "HSE06 relaxation and displacements, in VASP, in the small cell (72 atoms): 6,471 s on 32 vCPUs (AMD EPYC).", "PBEsol relaxation and displacements, in VASP, in the small cell (72 atoms): 717 s on 16 vCPUs (AMD EPYC).", "RPBE relaxation and displacements, in VASP, in the small cell (72 atoms): 1,133 s on 16 vCPUs (AMD EPYC).", "r²SCAN single point at another spin, in VASP, in the small cell (72 atoms): 274 s on 16 vCPUs (Intel Xeon)."]}